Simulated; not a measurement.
{"formula": "Nd3NS3", "space_group": "Pnma", "property": "Bader charges", "method": {"name": "r²SCAN, with Bader's analysis of the density", "program": "our DFT code", "known_error": "In our tests on ten compounds of lanthanides with 4f in the core, our DFT code's charge on the lanthanide was 0.03 to 0.08 e higher than VASP's, and no other element's differed by more."}, "notes": ["Sites are numbered by element in the order of the structure's list, and are given only where an element's atoms differ by 0.05 e or more.", "A Bader charge is not an oxidation state: in a salt it's usually smaller, and in an alloy it also counts how the atoms share the space.", "Our own script averages the atoms' charges, and gives any maximum of the density on a bond between two like atoms of a non-metal or metalloid to those atoms.", "The remaining notes are on the crystal's structure and ground state.", "Nd is calculated as trivalent, with its 4f electrons held in the core, so their moment and levels are left out. Its PAW file is pslibrary's, regenerated with an added f projector that was set by agreement with VASP.", "The gap in r²SCAN is typically 20 to 30% too narrow, by our tests."], "structure": {"cell": {"a": 12.288, "b": 4.025, "c": 13.175}, "sites": [["Nd", "4c", 0.0432, 0.25, 0.148], ["Nd", "4c", 0.0788, 0.25, 0.6285], ["Nd", "4c", 0.2191, 0.25, 0.8651], ["N", "4c", 0.0434, 0.25, 0.798], ["S", "4c", 0.085, 0.25, 0.3939], ["S", "4c", 0.2719, 0.25, 0.1958], ["S", "4c", 0.3633, 0.25, 0.4946]], "relaxed_in": "r²SCAN", "starting_structure": "a calculated one from the Materials Project"}, "values": {"mean_charges_e": {"Nd": 1.94, "N": -1.72, "S": -1.37}, "charges_of_unlike_sites_e": {"S1": -1.41, "S2": -1.36, "S3": -1.35}, "mean_basin_volumes_Å3": {"Nd": 19.2, "N": 16.3, "S": 29.7}}, "ground_state": {"method": "r²SCAN", "program": "our DFT code", "energy_above_hull_meV_per_atom": 0, "magnetic_order_without_4f_moments": "none"}, "run_times": {"this_property": ["Our DFT code, r²SCAN single point with Bader charges (28 atoms, 81 k-points): 16 s on 16 vCPUs (AMD EPYC)."]}}